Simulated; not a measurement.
{"formula": "YPtCrO6", "space_group": "P-31c", "property": "magnetic moments under pressure", "method": {"name": "r²SCAN, from cells of slightly less and more volume with the shape and atoms relaxed, at 0 K", "program": "dft", "known_error": "In our tests of r²SCAN on three strongly magnetic metals, the net moment's fall with pressure was within 12% of the measured one in two of them, but three times too small in YFe₂, and in 29 crystals whose d ln m/d ln V was 1 or more, another meta-GGA found no magnetic order in half, and typically differed by a factor of two in the rest."}, "notes": ["The values leave out spin–orbit coupling.", "The remaining notes are on the crystal's structure and ground state.", "Without a U, r²SCAN can turn an insulating oxide or halide with moments into a metal.", "r²SCAN can give a metal moments that are too large, or that the real one lacks, and can choose the wrong order."], "caution": "The crystal's structure or ground state is in some doubt; see the notes after the results.", "structure": {"cell": {"a": 5.076, "c": 9.611}, "sites": [["Y", "2b", 0, 0, 0], ["Pt", "2c", "1/3", "2/3", 0.25], ["Cr", "2d", "2/3", "1/3", 0.25], ["O", "12i", 0.015, 0.3718, 0.6405]], "relaxed_in": "r²SCAN", "starting_structure": "a calculated one from the Open Quantum Materials Database"}, "values": {"log_moment_slope_with_log_volume": 1.11, "hydrostatic_bulk_modulus_GPa": 158}, "ground_state": {"method": "r²SCAN", "program": "dft", "energy_above_hull_meV_per_atom": 146, "magnetic_order": "ferromagnetic"}, "notes_on_the_results": {"notes": ["With 2% less and more volume (steps of 0.02 in ln V), and the shape and atoms relaxed, in the same magnetic order, the pressure changes by +3.28 and −3.04 GPa, which is a bulk modulus of 158 GPa. Each 1% of volume changes a by 0.18% and c by 0.64%.", "The integral of the spin density's size, which is 0.27 μB per atom, changes by −2.28% when squeezed and by +2.17% when stretched, so d ln m/d ln V is 1.11. The net moment doesn't change.", "The remaining notes are on the crystal's structure and ground state.", "A distortion to a lower symmetry strains the crystal by up to 0.5% and shifts atoms by up to 0.02 Å, which is averaged out in the structure that is given."]}, "run_times": {"this_property": ["r²SCAN relaxation in a fixed cell, 7 runs (18 atoms, 432 k-points, spin-polarised): from 68 s (4 steps) to 2.7 min (6 steps) on 16 vCPUs (AMD EPYC), summing to 12 min."]}}